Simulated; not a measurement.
{"formula": "Rb6I2Cl3", "space_group": "C2/m", "property": "band gap", "method": {"name": "HSE06, without phonons or spin–orbit coupling, but for the values that name the coupling", "program": "dft", "known_error": "We have no test on such magnets, and in our tests on 44 magnetic insulators of 3d metals HSE06 missed the measured gap by 0.7 eV on average."}, "notes": ["Whether the gap is direct is judged in the zone of the magnetic cell, which is twice as large as the crystal's primitive cell and folds its bands.", "That is with the moments along c, and is only an estimate, since a magnet's band edges may be other states in the two methods.", "The remaining notes are on the crystal's structure and ground state.", "r²SCAN+rVV10 can choose the wrong magnetic order, or give one to a crystal that really has none."], "structure": {"cell": {"a": 8.416, "b": 14.568, "c": 8.465, "beta": 109.37}, "sites": [["Rb", "4i", 0.2678, 0, 0.2757], ["Rb", "8j", 0.2458, 0.1623, 0.7241], ["I", "4g", 0, 0.1664, 0], ["Cl", "2c", 0, 0, 0.5], ["Cl", "4h", 0, 0.3301, 0.5]], "relaxed_in": "r²SCAN+rVV10", "starting_structure": "a calculated one from the Alexandria database"}, "values": {"band_gap_eV": 0.6, "gap_type": "indirect", "least_direct_gap_eV": 0.83, "band_gap_with_spin_orbit_eV": 0.6}, "ground_state": {"method": "r²SCAN+rVV10", "program": "dft", "energy_above_hull_meV_per_atom": 46, "band_gap_eV": 0.53, "band_gap_with_spin_orbit_eV": 0.53, "magnetic_order": "antiferromagnetic"}, "notes_on_the_results": {"notes": ["Spin–orbit coupling doesn't change the gap in r²SCAN+rVV10 on this structure, and so is taken not to change HSE06's.", "The remaining notes are on the crystal's structure and ground state.", "Each spin is spread over several atoms or lies between them. The spin density's absolute value adds up to 0.91 μB per formula unit, and the moments within atomic spheres, without their signs, to 0.08. The state that counts as parallel spins has a net moment of 0.99 μB per formula unit."]}, "run_times": {"this_property": ["HSE06 single point with band energies (22 atoms, 8 k-points, bands at 2 k-points, spin-polarised): 2.1 min on 32 vCPUs (Intel Xeon)."]}}